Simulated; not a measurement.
{"formula": "Mn2Pd5Ge", "space_group": "Pbam", "property": "relaxed structure and formation energy", "method": {"name": "r²SCAN", "program": "dft", "known_error": "On magnetic metals in our tests, it missed measured formation enthalpies by 0.08 eV per atom and volumes by 2% on average. Its competing phases and elements may have used any of our builds. Put on one zero, their energies agreed within 0.13 meV per atom in nine of ten, but about one magnetic run in fifty ended in another state."}, "notes": ["A learned potential took the relaxation's first steps, and DFT finished it. No distortion of lower symmetry was looked for, except any that an order of spins or orbitals brings, so the crystal may be unstable against one.", "The hull is built from a list of measured and predicted phases of these elements, in the same method. Most of those were relaxed by a learned potential and then loosely by DFT, which in a few left the potential's cell as it was.", "In our tests the cohesive energies of 22 transition metals missed by 0.4 eV per atom on average, and a compound carries its elements' errors in proportion.", "The states at the Fermi level are averaged over about 0.1 eV.", "A label such as Pd1 counts that element's sites, in the structure's order.", "Our list of phases has no other structure of this formula, so none was compared.", "r²SCAN can give a metal moments that are too large, or that the real one lacks, and can choose the wrong order."], "values": {"formation_energy_eV_per_atom": -0.512, "energy_above_hull_meV_per_atom": 0, "cohesive_energy_eV_per_atom": 4.37, "band_gap_eV": 0.0, "states_at_fermi_level_per_eV_per_atom": 0.21, "unenhanced_sommerfeld_coefficient_mJ_per_K2_per_mol_of_atoms": 0.49, "density_g_per_cm3": 10.01, "volume_Å3_per_atom": 14.81, "magnetic_order": "antiferromagnetic", "kind_of_order_is_decided_in_this_method": true, "net_moment_μB_per_formula_unit": 0.0, "dimensions_of_bonding": 3, "is_polar": false, "nearest_neighbours_Å": {"Pd–Ge": 2.54, "Mn–Pd": 2.68}, "neighbours": {"Mn": "10 Pd at 2.68 to 2.80 Å and 2 Ge at 3.09 Å [cuboctahedron]", "Pd1": "4 Mn at 2.71 Å, 2 Ge at 2.72 Å and 6 Pd (2 at 2.81 and 4 at 2.89 Å) [cuboctahedron]", "Pd2": "2 Ge at 2.54 Å, 4 Mn at 2.69 to 2.80 Å and 7 Pd at 2.85 to 3.04 Å", "Pd3": "1 Ge at 2.58 Å, 4 Mn (2 at 2.68 and 2 at 2.75 Å) and 7 Pd at 2.73 to 2.94 Å [cuboctahedron]", "Ge": "8 Pd (4 at 2.54, 2 at 2.58 and 2 at 2.72 Å) and 4 Mn at 3.09 Å [distorted cuboctahedron]"}, "shortest_distances_of_other_pairs_Å": {"Mn–Mn": 3.57}, "lowest_mixture_of_other_formulas": [{"formula": "Mn5Pd13Ge2", "space_group": "Amm2", "share_of_atoms": 0.417, "formation_energy_eV_per_atom": -0.492, "structure_is_from": "our own calculations"}, {"formula": "Mn7Pd9", "space_group": "I4/mmm", "share_of_atoms": 0.333, "formation_energy_eV_per_atom": -0.521, "structure_is_from": "the Materials Project"}, {"formula": "Pd2Ge", "space_group": "P-62m", "share_of_atoms": 0.25, "formation_energy_eV_per_atom": -0.522, "structure_is_from": "the Materials Project"}], "energy_above_that_mixture_meV_per_atom": -3}, "structure": {"cell": {"a": 5.443, "b": 10.662, "c": 4.084}, "sites": [["Mn", "4g", 0.1759, 0.1413, 0], ["Pd", "2b", 0, 0, 0.5], ["Pd", "4g", 0.1862, 0.394, 0], ["Pd", "4h", 0.0705, 0.7393, 0.5], ["Ge", "2d", 0, 0.5, 0.5]], "relaxed_in": "r²SCAN", "before_relaxation": {"source": "a calculated one from the Alexandria database", "space_group": "Pbam", "cell": {"a": 5.513, "b": 10.695, "c": 4.099}, "sites": [["Mn", "4g", 0.1796, 0.1403, 0], ["Pd", "2b", 0, 0, 0.5], ["Pd", "4g", 0.1908, 0.393, 0], ["Pd", "4h", 0.0701, 0.7401, 0.5], ["Ge", "2d", 0, 0.5, 0.5]]}}, "notes_on_the_results": {"notes": ["The formation energy is relative to antiferromagnetic δ-Mn (lower in r²SCAN than its usual form), fcc Pd (ferromagnetic in r²SCAN, unlike the real metal; the moments lower that metal by about 10 meV per Pd atom) and diamond Ge.", "The relaxed crystal is itself among the listed phases, one from Alexandria.", "Its electrons could fill whole bands, but these overlap the next by at least 1.00 eV."]}, "run_times": {"relaxation_and_ground_state": ["The learned potential PET-OMat, first guess at the structure, which DFT may not use (16 atoms): 7 s on 4 vCPUs (Intel Xeon).", "r²SCAN single point (16 atoms, 48 k-points, spin-polarised): 18 s on 4 vCPUs (Intel Xeon).", "r²SCAN single point, 19 runs (spin-polarised): from 9 s (16 atoms, 140 k-points, light settings) to 49 s (16 atoms, 378 k-points) on 16 vCPUs, summing to 7.4 min.", "r²SCAN relaxation, 3 runs (16 atoms, spin-polarised): from 23 s (180 k-points, 5 steps) to 88 s (378 k-points, 4 steps) on 16 vCPUs (AMD EPYC), summing to 2.4 min.", "r²SCAN single point with band energies (16 atoms, 378 k-points, bands at 183 k-points, spin-polarised): 82 s on 16 vCPUs (AMD EPYC).", "Together these used 3.0 vCPU-hours."]}}